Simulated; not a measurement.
{"formula": "ZrWO4", "space_group": "I4_1/amd", "property": "shifts of the vibrations at Γ with pressure", "method": {"name": "harmonic modes at Γ, from force constants by displacements in r²SCAN+U, in cells with 2% less and more volume, with the shape and atoms relaxed, in the same magnetic order", "program": "The DFT code, with our own scripts for the modes and their slopes", "known_error": "We haven't tested a magnet's slopes against measurement, but in 14 insulators without moments, half of 62 measured slopes, all under 10 cm⁻¹ per GPa, were met within 0.4."}, "notes": ["A Grüneisen parameter is −d ln ν/d ln V, and a slope is that times the frequency over the bulk modulus, both at zero pressure and 0 K.", "In our tests, two codes' Grüneisen parameters differed by up to 0.15 for lines above 170 cm⁻¹, and mostly by up to 0.4 for those from 90 to 150, and none under 90 was compared. For a line near 90 cm⁻¹ that pressure softens fast, they were −5.9 and −4.4.", "Polar modes are taken at their transverse frequencies.", "The values leave out spin–orbit coupling.", "The remaining notes are on the crystal's structure and ground state.", "The gap in r²SCAN+U may be too narrow, but a U on Mo or W can also open a gap in a crystal that is really a metal.", "The magnetic orders were compared without spin–orbit coupling, which is strong on W, and can change which is lowest.", "r²SCAN+U can choose the wrong magnetic order, or give one to a crystal that really has none."], "caution": "Some of these results are doubtful; see the notes after them.", "values": {"highest_mode_slope_cm-1_per_GPa": 3.0, "highest_mode_gruneisen_parameter": 1.21, "least_gruneisen_parameter_of_modes_from_50_cm-1": 1.19, "modes": [{"frequency_cm-1": 88, "symmetry": "A2g", "allowed_in": "neither Raman nor infrared", "gruneisen_parameter": 25.9, "slope_cm-1_per_GPa": 8.1, "kinetic_energy_and_motion": "O 100%; stretches W–O"}, {"frequency_cm-1": 145, "symmetry": "Eg", "allowed_in": "Raman", "gruneisen_parameter": 2.6, "slope_cm-1_per_GPa": 1.4, "kinetic_energy_and_motion": "W 65%, Zr 35%"}, {"frequency_cm-1": 146, "symmetry": "A2u", "allowed_in": "infrared", "gruneisen_parameter": 3.0, "slope_cm-1_per_GPa": 1.6, "kinetic_energy_and_motion": "Zr 67%, W 33%"}, {"frequency_cm-1": 147, "symmetry": "B1g", "allowed_in": "Raman", "gruneisen_parameter": 2.8, "slope_cm-1_per_GPa": 1.5, "kinetic_energy_and_motion": "W 67%, Zr 33%"}, {"frequency_cm-1": 184, "symmetry": "B1u", "allowed_in": "neither Raman nor infrared", "gruneisen_parameter": 6.07, "slope_cm-1_per_GPa": 4.0, "kinetic_energy_and_motion": "O 100%; stretches W–O and Zr–O"}, {"frequency_cm-1": 186, "symmetry": "A2g", "allowed_in": "neither Raman nor infrared", "gruneisen_parameter": 5.71, "slope_cm-1_per_GPa": 3.8, "kinetic_energy_and_motion": "O 100%; stretches Zr–O"}, {"frequency_cm-1": 235, "symmetry": "Eu", "allowed_in": "infrared", "gruneisen_parameter": 1.74, "slope_cm-1_per_GPa": 1.5, "kinetic_energy_and_motion": "Zr 69%, W 31%"}, {"frequency_cm-1": 238, "symmetry": "Eg", "allowed_in": "Raman", "gruneisen_parameter": 1.51, "slope_cm-1_per_GPa": 1.3, "kinetic_energy_and_motion": "Zr 65%, W 35%"}, {"frequency_cm-1": 313, "symmetry": "B1g", "allowed_in": "Raman", "gruneisen_parameter": 1.19, "slope_cm-1_per_GPa": 1.3, "kinetic_energy_and_motion": "Zr 67%, W 33%"}, {"frequency_cm-1": 326, "symmetry": "Eu", "allowed_in": "infrared", "gruneisen_parameter": 2.75, "slope_cm-1_per_GPa": 3.2, "kinetic_energy_and_motion": "O 81%, W 15%; stretches W–O and Zr–O"}, {"frequency_cm-1": 327, "symmetry": "A2u", "allowed_in": "infrared", "gruneisen_parameter": 2.81, "slope_cm-1_per_GPa": 3.3, "kinetic_energy_and_motion": "O 81%; stretches W–O and Zr–O"}, {"frequency_cm-1": 328, "symmetry": "B2g", "allowed_in": "Raman", "gruneisen_parameter": 2.74, "slope_cm-1_per_GPa": 3.2, "kinetic_energy_and_motion": "O 100%; stretches Zr–O and W–O"}, {"frequency_cm-1": 350, "symmetry": "A1u", "allowed_in": "neither Raman nor infrared", "gruneisen_parameter": 2.51, "slope_cm-1_per_GPa": 3.1, "kinetic_energy_and_motion": "O 100%; stretches W–O and Zr–O"}, {"frequency_cm-1": 355, "symmetry": "Eu", "allowed_in": "infrared", "gruneisen_parameter": 2.39, "slope_cm-1_per_GPa": 3.0, "kinetic_energy_and_motion": "O 100%; stretches Zr–O and W–O"}, {"frequency_cm-1": 469, "symmetry": "Eg", "allowed_in": "Raman", "gruneisen_parameter": 1.68, "slope_cm-1_per_GPa": 2.8, "kinetic_energy_and_motion": "O 100%; stretches W–O"}, {"frequency_cm-1": 479, "symmetry": "Eu", "allowed_in": "infrared", "gruneisen_parameter": 1.66, "slope_cm-1_per_GPa": 2.9, "kinetic_energy_and_motion": "O 100%; stretches W–O"}, {"frequency_cm-1": 565, "symmetry": "Eg", "allowed_in": "Raman", "gruneisen_parameter": 1.39, "slope_cm-1_per_GPa": 2.8, "kinetic_energy_and_motion": "O 100%; stretches Zr–O"}, {"frequency_cm-1": 580, "symmetry": "B2g", "allowed_in": "Raman", "gruneisen_parameter": 1.48, "slope_cm-1_per_GPa": 3.1, "kinetic_energy_and_motion": "O 100%; stretches W–O and Zr–O"}, {"frequency_cm-1": 590, "symmetry": "A2u", "allowed_in": "infrared", "gruneisen_parameter": 1.29, "slope_cm-1_per_GPa": 2.7, "kinetic_energy_and_motion": "O 100%; stretches Zr–O and W–O"}, {"frequency_cm-1": 595, "symmetry": "Eg", "allowed_in": "Raman", "gruneisen_parameter": 1.46, "slope_cm-1_per_GPa": 3.1, "kinetic_energy_and_motion": "O 100%; stretches W–O and Zr–O"}, {"frequency_cm-1": 606, "symmetry": "B1g", "allowed_in": "Raman", "gruneisen_parameter": 1.29, "slope_cm-1_per_GPa": 2.8, "kinetic_energy_and_motion": "O 100%; stretches W–O and Zr–O"}, {"frequency_cm-1": 668, "symmetry": "B2u", "allowed_in": "neither Raman nor infrared", "gruneisen_parameter": 1.28, "slope_cm-1_per_GPa": 3.1, "kinetic_energy_and_motion": "O 100%; stretches W–O and Zr–O"}, {"frequency_cm-1": 684, "symmetry": "A1g", "allowed_in": "Raman", "gruneisen_parameter": 1.26, "slope_cm-1_per_GPa": 3.1, "kinetic_energy_and_motion": "O 100%; stretches W–O and Zr–O"}, {"frequency_cm-1": 688, "symmetry": "B2u", "allowed_in": "neither Raman nor infrared", "gruneisen_parameter": 1.21, "slope_cm-1_per_GPa": 3.0, "kinetic_energy_and_motion": "O 100%; stretches Zr–O and W–O"}], "bulk_modulus_GPa": 279, "percent_change_of_axes_for_1_percent_of_volume": {"a": 0.33, "c": 0.33}}, "structure": {"origin_choice": 2, "cell": {"a": 5.026, "c": 10.055}, "sites": [["Zr", "4a", 0, 0.75, 0.125], ["W", "4b", 0, 0.25, 0.375], ["O", "16f", 0.2561, 0, 0]], "relaxed_in": "r²SCAN+U (U = 3 eV on W)", "starting_structure": "a calculated one from the Alexandria database"}, "ground_state": {"method": "r²SCAN+U", "program": "dft", "energy_above_hull_meV_per_atom": 42, "magnetic_order": "ferromagnetic"}, "notes_on_the_results": {"notes": ["The line at 88 cm⁻¹ would turn imaginary within the range of volume, so its slope holds only close to the relaxed crystal.", "A separate calculation of its harmonic spectrum, by frozen waves, found no imaginary mode at its own wavevectors.", "The remaining notes are on the crystal's structure and ground state.", "A U works against bonds between atoms of Mo or W, and favours moments in their place. In this crystal, atoms of Mo or W have moments, and their polyhedra share edges or faces. Not all such neighbours really bond. But if these do, their moments, their couplings and the gap may be false, and a form with shorter bonds may be more stable. An oxide may also seem much more stable than it is: of 36 with such moments, the U lowered the energy above the hull in 28, and by over 100 meV per atom in 11."]}, "run_times": {"this_property": ["r²SCAN+U relaxation in a fixed cell, 5 runs (12 atoms, 288 k-points, spin-polarised): from 8 s (1 step) to 14 s (2 steps) on 16 vCPUs (AMD EPYC), summing to 53 s.", "r²SCAN+U finite-difference Γ-point phonons with their ground state, 3 runs (12 atoms, 75 k-points, spin-polarised): 22 to 41 s each on 16 vCPUs, summing to 91 s.", "Together these used 38 vCPU-minutes."]}}